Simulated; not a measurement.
{"formula": "SrMgZn2F8", "space_group": "Cmmm", "property": "infrared spectrum", "method": {"name": "r²SCAN, from the harmonic vibrations at Γ and the Born charges", "program": "dft", "known_error": "In our tests of r²SCAN on 200 measured infrared and Raman lines of 41 crystals, half of the frequencies were within 1.6% and nine in ten within 7%, soft ones worst, but no intensity was compared with a measurement."}, "notes": ["By symmetry, the optical modes are 5Ag + 3B1g + 3B2g + 4B3g, seen in Raman spectra alone; 6B1u + 5B2u + 6B3u, seen in infrared spectra alone; and Au, seen in neither.", "Only a few kinds of bond are examined in naming a mode's motion, so it may also stretch others.", "The lines are at their harmonic, transverse frequencies, and a negative one is imaginary. Stability away from Γ wasn't calculated. Intensities are areas, averaged over directions and for a mole of the formula as it's written. A relative one has the largest as 100, and is null where symmetry forbids the line. Brackets give the direction of the field that is absorbed. Only the main shares of the kinetic energy are given.", "The remaining notes are on the crystal's structure and ground state.", "The gap of a halide in r²SCAN is typically 25 to 35% too narrow, by our tests."], "caution": "Some of these results are doubtful; see the notes after them.", "structure": {"cell": {"a": 6.693, "b": 7.032, "c": 6.646}, "sites": [["Sr", "2a", 0, 0, 0], ["Mg", "2d", 0, 0, 0.5], ["Zn", "4l", 0, 0.5, 0.2671], ["F", "4i", 0, 0.3315, 0], ["F", "4j", 0, 0.2967, 0.5], ["F", "8o", 0.2068, 0, 0.2885]], "relaxed_in": "r²SCAN", "starting_structure": "a calculated one from the Alexandria database"}, "values": {"infrared_active_lines": 17, "strongest_line_cm-1": null, "as_calculated_for_the_unstable_structure": {"strongest_line_cm-1": 220, "its_intensity_km_per_mol": 624, "total_intensity_km_per_mol": 2851, "highest_polar_longitudinal_frequency_cm-1": 571, "lines": [{"frequency_cm-1": -36, "symmetry": "B3u (∥ a)", "relative_intensity": 10, "raman_active": false, "kinetic_energy": "Sr 51%, F 45%"}, {"frequency_cm-1": -8, "symmetry": "B1g", "relative_intensity": null, "raman_active": true, "kinetic_energy": "F 100%"}, {"frequency_cm-1": 88, "symmetry": "B3g", "relative_intensity": null, "raman_active": true, "kinetic_energy": "Zn 74%, F 26%", "motion": "stretches Zn–F"}, {"frequency_cm-1": 96, "symmetry": "B2u (∥ b)", "relative_intensity": 8, "raman_active": false, "kinetic_energy": "F 50%, Sr 44%"}, {"frequency_cm-1": 109, "symmetry": "B1u (∥ c)", "relative_intensity": 6, "raman_active": false, "kinetic_energy": "Zn 51%, Sr 30%"}, {"frequency_cm-1": 124, "symmetry": "B3g", "relative_intensity": null, "raman_active": true, "kinetic_energy": "F 74%, Zn 26%", "motion": "stretches Zn–F"}, {"frequency_cm-1": 138, "symmetry": "B1g", "relative_intensity": null, "raman_active": true, "kinetic_energy": "F 100%"}, {"frequency_cm-1": 161, "symmetry": "Au", "relative_intensity": null, "raman_active": false, "kinetic_energy": "F 100%"}, {"frequency_cm-1": 164, "symmetry": "B3g", "relative_intensity": null, "raman_active": true, "kinetic_energy": "F 100%"}, {"frequency_cm-1": 165, "symmetry": "B2u (∥ b)", "relative_intensity": 45, "raman_active": false, "kinetic_energy": "Zn 45%, F 37%"}, {"frequency_cm-1": 169, "symmetry": "B3u (∥ a)", "relative_intensity": 2, "raman_active": false, "kinetic_energy": "F 69%, Sr 16%"}, {"frequency_cm-1": 182, "symmetry": "B2g", "relative_intensity": null, "raman_active": true, "kinetic_energy": "Zn 83%, F 17%"}, {"frequency_cm-1": 218, "symmetry": "Ag", "relative_intensity": null, "raman_active": true, "kinetic_energy": "Zn 93%"}, {"frequency_cm-1": 220, "symmetry": "B3u (∥ a)", "relative_intensity": 33, "raman_active": false, "kinetic_energy": "F 81%"}, {"frequency_cm-1": 220, "symmetry": "B1u (∥ c)", "relative_intensity": 100, "raman_active": false, "kinetic_energy": "F 70%, Sr 15%, Zn 15%", "motion": "stretches Zn–F"}, {"frequency_cm-1": 251, "symmetry": "B3g", "relative_intensity": null, "raman_active": true, "kinetic_energy": "F 100%", "motion": "stretches Zn–F"}, {"frequency_cm-1": 255, "symmetry": "B2u (∥ b)", "relative_intensity": 25, "raman_active": false, "kinetic_energy": "Mg 80%", "motion": "stretches Mg–F"}, {"frequency_cm-1": 266, "symmetry": "B1g", "relative_intensity": null, "raman_active": true, "kinetic_energy": "F 100%"}, {"frequency_cm-1": 279, "symmetry": "B1u (∥ c)", "relative_intensity": 0, "raman_active": false, "kinetic_energy": "F 81%", "motion": "stretches Zn–F"}, {"frequency_cm-1": 303, "symmetry": "Ag", "relative_intensity": null, "raman_active": true, "kinetic_energy": "F 98%", "motion": "stretches Zn–F and Mg–F"}, {"frequency_cm-1": 307, "symmetry": "B2u (∥ b)", "relative_intensity": 4, "raman_active": false, "kinetic_energy": "F 90%", "motion": "stretches Zn–F and Mg–F"}, {"frequency_cm-1": 310, "symmetry": "B2g", "relative_intensity": null, "raman_active": true, "kinetic_energy": "F 100%"}, {"frequency_cm-1": 323, "symmetry": "B3u (∥ a)", "relative_intensity": 0, "raman_active": false, "kinetic_energy": "Zn 32%, Mg 31%, F 30%"}, {"frequency_cm-1": 330, "symmetry": "B2u (∥ b)", "relative_intensity": 60, "raman_active": false, "kinetic_energy": "F 81%, Sr 17%"}, {"frequency_cm-1": 330, "symmetry": "B1u (∥ c)", "relative_intensity": 2, "raman_active": false, "kinetic_energy": "F 75%, Sr 19%"}, {"frequency_cm-1": 378, "symmetry": "B3u (∥ a)", "relative_intensity": 12, "raman_active": false, "kinetic_energy": "F 72%, Mg 16%"}, {"frequency_cm-1": 398, "symmetry": "Ag", "relative_intensity": null, "raman_active": true, "kinetic_energy": "F 96%"}, {"frequency_cm-1": 398, "symmetry": "B1u (∥ c)", "relative_intensity": 36, "raman_active": false, "kinetic_energy": "F 66%, Mg 32%"}, {"frequency_cm-1": 423, "symmetry": "B2g", "relative_intensity": null, "raman_active": true, "kinetic_energy": "F 83%, Zn 17%", "motion": "stretches Zn–F"}, {"frequency_cm-1": 463, "symmetry": "Ag", "relative_intensity": null, "raman_active": true, "kinetic_energy": "F 99%", "motion": "stretches Zn–F"}, {"frequency_cm-1": 464, "symmetry": "B3u (∥ a)", "relative_intensity": 95, "raman_active": false, "kinetic_energy": "F 65%, Mg 31%", "motion": "stretches Mg–F"}, {"frequency_cm-1": 500, "symmetry": "B1u (∥ c)", "relative_intensity": 20, "raman_active": false, "kinetic_energy": "F 55%, Mg 43%", "motion": "stretches Mg–F"}, {"frequency_cm-1": 511, "symmetry": "Ag", "relative_intensity": null, "raman_active": true, "kinetic_energy": "F 100%", "motion": "stretches Zn–F"}]}}, "ground_state": {"method": "r²SCAN", "program": "dft", "energy_above_hull_meV_per_atom": 78, "magnetic_order": "none"}, "notes_on_the_results": {"notes": ["The second strongest line, at 464 cm⁻¹, is 95% as strong as the strongest, so a small error could make them change places. No line or strength counts as a value, since the structure is unstable.", "The Born charges, as means over directions and each element's atoms, are 2.45 for Sr, 2.12 for Mg, 2.22 for Zn and −1.13 for F. A line's dipole needn't follow from the mean Born charges, since their principal values run from −1.48 to −0.73 for F.", "An imaginary frequency means that in r²SCAN the crystal would distort along that vibration. Moving the atoms along the vibration at 36i cm⁻¹ would lower the space group to Amm2."]}, "run_times": {"this_property": ["r²SCAN DFPT Γ-point phonons, permittivity and Born charges with their ground state (12 atoms, 72 k-points, further k-points of its own for the field's response): 50 s on 16 vCPUs (Intel Xeon)."]}}